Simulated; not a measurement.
{"material": "amorphous SiO₂/largely crystalline HfO₂ with an oxide layer of 75% Ac and 25% Mg", "family": "dipole layers between amorphous silica and largely crystalline hafnia", "design": {"dopant": "Mg", "codopant": "Ac", "share": 75}, "added_cations_1e14_per_cm2": {"Ac": 5.44, "Mg": 1.81}, "method": "Learned potentials made this structure. NEP89 quenched the two films, and PET-MAD relaxed them, and then, with every mass set to 25 u, melted the middle of the stack at 5000 K, held it at 3200 K for 4.5 ps, cooled it to 1400 K in 9 ps and then to 100 K, and relaxed it. r²SCAN at 500 eV (PAW, Γ point, dipole correction) then relaxed it for up to 12 steps, towards 0.12 eV/Å. Atoms tagged 0 stayed where the potentials put them, and those tagged 2 moved as one body. The undoped stacks' and crystalline oxides' values were calculated beforehand in the DFT code, with the same PAW files. A threshold shift is the vacuum step of a blank, which is the same stack with a layer of HfO₂, less this stack's.", "check_against_measurements": "This method missed its check: for six elements, differences between mean shifts were 0.32 V off, where 0.25 was allowed and predicting no change gives 0.44. That supports a large change's direction, and not its size. The other quantities are unchecked. No measured shift was compared for Ac.", "limits": "There is no silicon channel, gate metal or fixed charge, and the layer was put at the interface by hand. The potentials have no explicit long-range electrostatics. PET-MAD's energies favour large dipoles more than r²SCAN's do, so it probably exaggerates differences between layers. The slab's free faces can set its gap. The melt's height is fixed by an assumed volume for each oxide, which the added thickness mostly repeats.", "note": "This is one small glass. Its step scatters from glass to glass by 0.6 to 1.2 V, depending on the layer, so only the mean of many is a prediction. A state's shares are as the DFT code divides it among the atoms, and another division would give other shares.", "zero_of_the_shifts": "The blank only adds HfO₂ to HfO₂, which should shift nothing, yet its vacuum step lies 0.26 ± 0.05 V from that of the stack with no layer, for an unknown cause. So the zero of these shifts is unsure by about that much, and those from the blank were mostly more negative than the measured ones.", "threshold_shift_of_all_cells_V": {"mean": -0.437, "standard_error": 0.076, "cells": 127, "mean_from_the_stack_with_no_layer": -0.168}, "r2SCAN": {"vacuum_step_hafnia_less_silica_eV": -1.034, "slab_gap_eV": 4.249, "highest_filled_state_shares": {"O": 0.95, "Si": 0.0, "Hf": 0.05, "Ac": 0.0, "Mg": 0.0}, "lowest_empty_state_shares": {"O": 0.61, "Si": 0.03, "Hf": 0.18, "Ac": 0.14, "Mg": 0.04}, "threshold_shift_V": -0.02, "largest_force_left_eV_per_angstrom": 0.097, "dopants": {"Ac": {"effective_coordination_number": 5.34, "oxygen_bond_angstrom": 2.516, "share_of_its_oxygens_on_Si": 0.62, "share_of_its_oxygens_on_Hf": 0.38}, "Mg": {"effective_coordination_number": 3.72, "oxygen_bond_angstrom": 1.949, "share_of_its_oxygens_on_Si": 0.75, "share_of_its_oxygens_on_Hf": 0.12}}, "Si_O_Si_bridges": 41, "oxygens_on_one_Si": 14, "O_O_bonds": 0}, "structure_from_the_learned_potentials": {"cell_angstrom": [10.5, 10.5, 30.0], "elements": "O Si O O O Si Si Si Si O O Si O O Si O O Si O O O Si O O O O O Si Si Si O O O O O Si O Si O Si O O O Si Si O O O Si Si O O Si O Si O O O O O O Si O O Si O O O O O O Si Hf O O Hf O Hf O Hf O O Hf O Hf O O O O O Hf Hf Hf O O Hf O O O Hf O Hf O Hf O O O O Hf Hf Hf Hf O Hf O O O Hf O O O O O Hf O Hf O O O O Hf O O O O Hf O O O O O Hf O O O Ac O O O Ac Ac O Ac O Mg Ac Mg O Ac O O O O", "tags": "0001011010000111101011011110001101000101110000011001111010000110010101112222112111222211111122212211222211112211122221122121221111122111212222111111111111111111111", "positions_angstrom": [[9.705, 2.914, 5.567], [5.353, 4.503, 6.978], [2.316, 9.972, 6.092], [6.33, 3.72, 10.9], [0.91, 6.389, 7.908], [10.49, 6.935, 11.177], [6.057, 1.947, 14.007], [0.956, 6.766, 6.309], [3.482, 7.057, 12.964], [6.154, 0.969, 8.174], [7.594, 1.298, 6.005], [10.492, 2.656, 8.718], [0.578, 3.699, 7.622], [7.303, 8.745, 10.52], [5.156, 2.646, 11.273], [1.292, 7.2, 10.261], [2.322, 10.037, 10.377], [9.18, 1.547, 6.344], [4.958, 9.918, 10.343], [6.654, 5.392, 6.599], [1.438, 3.425, 11.876], [3.597, 9.555, 11.218], [1.204, 1.643, 9.096], [3.824, 10.242, 12.64], [10.482, 8.145, 12.324], [5.884, 1.671, 12.353], [10.45, 5.486, 11.876], [7.882, 5.614, 7.604], [3.874, 9.891, 6.629], [2.011, 6.292, 9.094], [2.623, 7.843, 14.109], [6.505, 6.258, 10.331], [5.508, 2.968, 6.461], [2.709, 5.69, 12.528], [10.183, 0.298, 5.994], [0.75, 9.684, 6.558], [4.953, 0.424, 5.926], [7.678, 7.372, 9.86], [9.308, 1.839, 7.942], [2.638, 4.444, 11.492], [10.349, 10.339, 10.65], [3.972, 3.6, 11.771], [0.666, 5.363, 5.485], [6.073, 1.426, 6.608], [3.725, 6.947, 6.791], [9.153, 5.271, 6.76], [5.13, 4.514, 8.599], [2.41, 4.943, 9.941], [10.384, 3.864, 11.603], [10.303, 4.247, 6.301], [4.221, 5.457, 6.334], [10.021, 3.429, 10.068], [1.053, 0.062, 9.533], [0.852, 10.476, 13.223], [6.343, 4.769, 9.68], [3.804, 10.355, 8.193], [9.438, 3.244, 12.704], [2.442, 7.147, 5.855], [4.506, 8.368, 6.554], [0.769, 9.697, 8.191], [0.193, 8.203, 6.092], [8.506, 9.364, 16.757], [8.879, 10.018, 12.985], [7.91, 7.113, 8.255], [4.909, 0.551, 9.143], [3.644, 7.957, 11.564], [7.689, 4.542, 8.825], [4.564, 1.886, 9.98], [3.37, 6.848, 8.387], [5.824, 0.494, 14.672], [9.147, 6.948, 10.357], [10.306, 9.822, 12.184], [0.886, 6.566, 24.076], [0.878, 2.563, 22.508], [0.886, 5.089, 22.692], [4.384, 1.312, 24.088], [9.834, 9.221, 20.816], [1.07, 6.928, 20.533], [2.636, 5.415, 24.508], [1.246, 9.982, 19.694], [7.382, 4.457, 18.899], [7.081, 8.851, 16.274], [6.134, 3.975, 22.982], [6.136, 0.163, 24.515], [0.883, 1.308, 24.088], [7.882, 10.342, 22.694], [5.916, 3.688, 20.917], [2.582, 8.937, 20.859], [0.758, 5.113, 19.296], [1.006, 2.552, 15.937], [7.66, 3.033, 20.343], [4.466, 8.001, 20.313], [7.885, 6.564, 24.079], [4.381, 7.812, 22.501], [0.884, 10.344, 22.687], [9.325, 1.088, 18.371], [2.633, 2.605, 24.462], [7.88, 2.565, 22.502], [2.616, 3.768, 20.9], [9.141, 5.39, 18.902], [6.137, 7.855, 24.456], [7.884, 1.313, 24.086], [4.385, 10.34, 22.699], [2.634, 3.973, 22.986], [7.639, 1.351, 19.397], [4.079, 1.803, 16.8], [9.707, 8.632, 15.879], [6.238, 8.967, 20.721], [6.134, 9.226, 22.984], [9.633, 9.229, 22.972], [2.218, 1.167, 17.168], [0.861, 3.131, 20.196], [9.71, 3.097, 18.303], [4.385, 6.559, 24.083], [2.628, 7.858, 24.453], [9.627, 2.609, 24.464], [7.88, 7.814, 22.493], [0.786, 4.165, 17.184], [0.535, 0.042, 17.765], [9.635, 5.42, 24.506], [4.384, 5.088, 22.693], [9.504, 6.652, 20.471], [9.635, 7.86, 24.443], [4.29, 4.759, 20.326], [4.381, 2.561, 22.503], [2.633, 9.226, 22.978], [0.199, 1.218, 20.019], [7.754, 7.294, 13.481], [9.851, 5.575, 17.042], [4.579, 4.747, 18.394], [6.046, 6.194, 18.092], [9.636, 0.165, 24.504], [6.135, 5.413, 24.507], [8.644, 0.526, 16.494], [2.702, 10.024, 15.942], [8.177, 8.277, 20.21], [2.63, 0.163, 24.507], [5.602, 6.344, 20.238], [7.884, 5.092, 22.691], [0.887, 7.814, 22.49], [6.131, 2.606, 24.457], [9.632, 3.977, 22.987], [1.891, 2.877, 18.396], [6.032, 5.562, 16.191], [9.495, 3.856, 20.808], [4.063, 4.088, 16.122], [7.832, 7.002, 18.611], [5.106, 3.239, 14.24], [7.502, 2.562, 14.404], [6.383, 9.12, 12.63], [9.676, 1.651, 14.399], [8.628, 9.444, 18.417], [5.183, 10.155, 16.882], [2.913, 0.108, 18.768], [9.233, 8.255, 14.029], [1.443, 7.8, 16.52], [2.549, 9.842, 13.99], [2.078, 5.457, 16.423], [6.856, 5.247, 13.867], [4.999, 6.744, 13.426], [4.805, 7.891, 18.255], [3.02, 6.403, 20.435], [1.056, 8.054, 18.905]]}, "structure_after_r2SCAN": {"cell_angstrom": [10.5, 10.5, 30.0], "elements": "O Si O O O Si Si Si Si O O Si O O Si O O Si O O O Si O O O O O Si Si Si O O O O O Si O Si O Si O O O Si Si O O O Si Si O O Si O Si O O O O O O Si O O Si O O O O O O Si Hf O O Hf O Hf O Hf O O Hf O Hf O O O O O Hf Hf Hf O O Hf O O O Hf O Hf O Hf O O O O Hf Hf Hf Hf O Hf O O O Hf O O O O O Hf O Hf O O O O Hf O O O O Hf O O O O O Hf O O O Ac O O O Ac Ac O Ac O Mg Ac Mg O Ac O O O O", "tags": "0001011010000111101011011110001101000101110000011001111010000110010101112222112111222211111122212211222211112211122221122121221111122111212222111111111111111111111", "positions_angstrom": [[9.705, 2.914, 5.567], [5.353, 4.503, 6.978], [2.316, 9.972, 6.092], [6.257, 3.768, 10.923], [0.91, 6.389, 7.908], [10.506, 6.988, 11.127], [6.031, 1.902, 13.883], [0.956, 6.766, 6.309], [3.482, 7.067, 12.872], [6.154, 0.969, 8.174], [7.594, 1.298, 6.005], [10.492, 2.656, 8.718], [0.578, 3.699, 7.622], [7.312, 8.783, 10.481], [5.114, 2.631, 11.234], [1.308, 7.252, 10.216], [2.316, 10.037, 10.35], [9.18, 1.547, 6.344], [4.97, 9.908, 10.306], [6.654, 5.392, 6.599], [1.347, 3.426, 11.899], [3.604, 9.53, 11.155], [1.204, 1.643, 9.096], [3.838, 10.208, 12.57], [10.511, 8.182, 12.269], [5.885, 1.611, 12.227], [10.53, 5.548, 11.822], [7.882, 5.614, 7.604], [3.874, 9.891, 6.629], [2.011, 6.292, 9.094], [2.574, 7.872, 13.961], [6.516, 6.272, 10.318], [5.508, 2.968, 6.461], [2.732, 5.665, 12.485], [10.183, 0.298, 5.994], [0.75, 9.684, 6.558], [4.953, 0.424, 5.926], [7.679, 7.403, 9.854], [9.308, 1.839, 7.942], [2.572, 4.412, 11.475], [10.316, 10.359, 10.606], [3.864, 3.506, 11.698], [0.666, 5.363, 5.485], [6.073, 1.426, 6.608], [3.725, 6.947, 6.791], [9.153, 5.271, 6.76], [5.13, 4.514, 8.599], [2.344, 4.923, 9.923], [10.325, 3.945, 11.572], [10.303, 4.247, 6.301], [4.221, 5.457, 6.334], [10.002, 3.45, 10.043], [1.045, 0.065, 9.529], [0.86, 10.539, 13.129], [6.338, 4.788, 9.68], [3.804, 10.355, 8.193], [9.265, 3.466, 12.644], [2.442, 7.147, 5.855], [4.506, 8.368, 6.554], [0.769, 9.697, 8.191], [0.193, 8.203, 6.092], [8.493, 9.347, 16.541], [8.881, 10.016, 12.954], [7.91, 7.113, 8.255], [4.909, 0.551, 9.143], [3.645, 7.928, 11.45], [7.689, 4.542, 8.825], [4.547, 1.907, 9.911], [3.37, 6.848, 8.387], [5.735, 0.473, 14.558], [9.15, 6.955, 10.336], [10.293, 9.842, 12.144], [0.784, 6.56, 23.858], [0.776, 2.558, 22.29], [0.784, 5.083, 22.474], [4.282, 1.306, 23.87], [9.702, 9.241, 20.617], [0.977, 6.904, 20.321], [2.534, 5.409, 24.29], [1.165, 9.986, 19.511], [7.283, 4.456, 18.687], [7.086, 8.873, 15.96], [6.032, 3.969, 22.764], [6.034, 0.158, 24.296], [0.781, 1.303, 23.87], [7.78, 10.336, 22.476], [5.825, 3.686, 20.704], [2.49, 8.914, 20.669], [0.652, 5.113, 19.105], [1.062, 2.564, 15.775], [7.557, 3.026, 20.106], [4.369, 7.982, 20.081], [7.783, 6.559, 23.86], [4.279, 7.807, 22.282], [0.782, 10.338, 22.468], [9.252, 1.079, 18.184], [2.531, 2.6, 24.244], [7.778, 2.559, 22.284], [2.51, 3.776, 20.701], [9.047, 5.39, 18.683], [6.035, 7.849, 24.238], [7.782, 1.308, 23.868], [4.283, 10.334, 22.481], [2.532, 3.967, 22.768], [7.51, 1.366, 19.125], [4.046, 1.84, 16.701], [9.728, 8.587, 15.762], [6.135, 8.958, 20.515], [6.032, 9.221, 22.766], [9.531, 9.224, 22.754], [2.206, 1.173, 17.024], [0.756, 3.12, 19.995], [9.634, 3.068, 18.134], [4.283, 6.554, 23.865], [2.526, 7.852, 24.235], [9.525, 2.603, 24.246], [7.778, 7.809, 22.275], [0.739, 4.166, 17.018], [0.495, 0.043, 17.612], [9.533, 5.414, 24.288], [4.282, 5.083, 22.475], [9.409, 6.664, 20.26], [9.533, 7.854, 24.225], [4.19, 4.745, 20.096], [4.279, 2.555, 22.285], [2.531, 9.22, 22.76], [0.089, 1.21, 19.855], [7.805, 7.211, 13.292], [9.743, 5.485, 16.825], [4.479, 4.742, 18.182], [5.966, 6.16, 17.877], [9.534, 0.159, 24.286], [6.033, 5.408, 24.288], [8.665, 0.508, 16.289], [2.735, 10.044, 15.84], [8.083, 8.268, 19.988], [2.528, 0.157, 24.289], [5.5, 6.327, 20.046], [7.782, 5.086, 22.473], [0.785, 7.808, 22.272], [6.029, 2.6, 24.239], [9.53, 3.971, 22.769], [1.811, 2.872, 18.253], [6.002, 5.517, 16.018], [9.378, 3.862, 20.598], [3.982, 4.087, 15.887], [7.742, 6.997, 18.392], [5.088, 3.207, 14.035], [7.465, 2.492, 14.317], [6.356, 9.078, 12.662], [9.689, 1.702, 14.246], [8.508, 9.441, 18.208], [5.25, 10.236, 16.839], [2.855, 0.14, 18.666], [9.217, 8.194, 13.937], [1.522, 7.849, 16.364], [2.55, 9.89, 13.901], [2.016, 5.474, 16.306], [6.906, 5.146, 13.658], [4.989, 6.795, 13.362], [4.719, 7.883, 18.044], [2.928, 6.39, 20.214], [0.953, 8.058, 18.739]]}, "run_times": ["melt and quench of 2 cells with the learned potential PET-MAD, 64 runs (163 atoms): 2,132 to 4,833 s each on 4 vCPUs (AMD EPYC, Intel Xeon).", "r²SCAN relaxation, 127 runs (163 atoms): 269 to 2,180 s each on 16 vCPUs (AMD EPYC, Intel Xeon).", "HSE06 single point, 4 runs (163 atoms): 701 to 1,604 s each on 16 vCPUs (AMD EPYC, Intel Xeon)."]}